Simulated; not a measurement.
{"formula": "EuPd", "space_group": "Cmcm", "property": "electric field gradients and quadrupole couplings", "method": {"name": "r²SCAN", "program": "our DFT code", "known_error": "In our tests on 74 crystals, none a known magnet or with a U, 83 quadrupole couplings lay typically 10% from the measured ones, but small ones can be far off, and in four salts with nearly degenerate d orbitals Fe's Mössbauer splittings were mostly 1.6 to 3 times too large."}, "notes": ["The gradients are for atoms at rest. Vzz is the tensor's principal value of largest size. A coupling is the size of eQVzz/h, for the isotope's tabulated quadrupole moment Q (Stone, IAEA, INDC(NDS)-0833, 2021).", "Spin–orbit coupling is left out, which can move the gradients at and beside Eu. In our tests it moved some heavy elements' by next to nothing, and Bi's in Bi₂Se₃ by over half.", "The gradient at Pd is what is left of large parts that cancel. In our repeats of gradients over 0.3 × 10²¹ V/m² that passed our other checks, our DFT code's and VASP's sizes differed by over a quarter at 3 of 36 sites of Pd and 12 of 55 of Pt.", "We haven't compared a gradient at Eu with measurement, so the known error doesn't cover it.", "The gradients are those of the magnetic state, whose order, uneven filling of the orbitals or slight distortion can give a site a gradient or an asymmetry that the structure's symmetry forbids. Where it makes a site's atoms differ, the largest is given. An NQR line leaves out the hyperfine field of that order, which would split it.", "The remaining notes are on the crystal's structure and ground state.", "r²SCAN puts Eu's filled 4f levels too high, which narrows the gap of a compound of divalent Eu or closes it, and its volume can be 5% too small.", "r²SCAN can choose the wrong magnetic order in a metal."], "caution": "Some of these results are doubtful; see the notes after them.", "values": {"sites": {"Eu": {"Vzz_1e21_V_per_m2": -2.0, "asymmetry": 0.56, "Vzz_axis": "along a", "isotope": "151Eu", "quadrupole_coupling_size_MHz": 43.7, "highest_NQR_line_MHz": 12.4}, "Pd": {"Vzz_1e21_V_per_m2": 6.05, "asymmetry": 0.31, "isotope": "105Pd", "quadrupole_coupling_size_MHz": 96.6, "highest_NQR_line_MHz": 28.4}}}, "structure": {"cell": {"a": 4.039, "b": 11.107, "c": 4.429}, "sites": [["Eu", "4c", 0, 0.1398, 0.25], ["Pd", "4c", 0, 0.4213, 0.25]], "relaxed_in": "r²SCAN", "starting_structure": "a calculated one from the Materials Project"}, "ground_state": {"method": "r²SCAN", "program": "our DFT code", "energy_above_hull_meV_per_atom": 0, "magnetic_order": "antiferromagnetic", "kind_of_order_is_decided_in_this_method": false}, "notes_on_the_results": {"notes": ["At Pd, a coarser mesh of k-points may change the gradient by up to a quarter, or by 0.04 × 10²¹ V/m² where it is small.", "The remaining notes are on the crystal's structure and ground state.", "The magnetic order is undecided, since the lowest states are too close to rank with confidence."]}, "run_times": {"this_property": ["Our DFT code, r²SCAN single point with electric field gradients, 2 runs (8 atoms, spin-polarised): 42 s (880 k-points) and 50 s (2,040 k-points) on 16 vCPUs (AMD EPYC)."]}}